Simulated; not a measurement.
{"formula": "TiAu3Al2", "space_group": "P6_3/mmc", "property": "plasma frequency and Fermi velocity", "method": {"name": "r²SCAN", "program": "The DFT code and BoltzTraP2 26.3.1", "known_error": "In our tests on 28 metals, its plasma frequencies missed the measured ones by 13% in the median and were mostly too high, most of all in the magnets Fe and FeSn, at 1.7 and 2.6 times the measured."}, "notes": ["BoltzTraP2 interpolated the bands from 1620 irreducible k-points. The sums over the Fermi surface are at 300 K, without spin–orbit coupling, averaged over magnetic domains. The plasma frequency is Drude's, unscreened. All electrons are taken to have one mean free path λ, which isn't calculated. Correlations that make electrons heavier are left out.", "These are the figures of the magnetic order that is given, and can change much with that order.", "The remaining notes are on the crystal's structure and ground state.", "r²SCAN can give a metal moments that are too large, or that the real one lacks, and can choose the wrong order."], "structure": {"cell": {"a": 4.391, "c": 12.014}, "sites": [["Ti", "2b", 0, 0, 0.25], ["Au", "2a", 0, 0, 0], ["Au", "4f", "1/3", "2/3", 0.1339], ["Al", "4f", "1/3", "2/3", 0.5997]], "relaxed_in": "r²SCAN", "starting_structure": "a calculated one from the Alexandria database"}, "values": {"plasma_frequency_eV": 2.6, "rms_fermi_velocity_1e5_m_per_s": 3.04, "resistivity_times_mean_free_path_1e-16_ohm_m2": 24.6, "lowest_plasma_frequency_eV": 2.25, "highest_plasma_frequency_eV": 2.75, "resistivity_times_mean_free_path_along_best_axis_1e-16_ohm_m2": 22.8, "resistivity_times_mean_free_path_along_worst_axis_1e-16_ohm_m2": 29.0}, "ground_state": {"method": "r²SCAN", "program": "dft", "energy_above_hull_meV_per_atom": 88, "magnetic_order": "antiferromagnetic"}, "notes_on_the_results": {"notes": ["The plasma frequency is 2.75 eV in the ab plane and 2.25 along c, with a root mean square of 2.60. On their own k-mesh, these sums have 0.47 states per eV and atom at the Fermi level.", "The resistivity times λ is 22.8 × 10⁻¹⁶ Ω m² in the ab plane and 29.0 along c, with a harmonic mean of 24.6."]}, "run_times": {"this_property": ["r²SCAN single point with band energies, 14 runs (24 atoms, 360 k-points, spin-polarised): from 70 s (bands at 45 k-points) to 3.0 min (bands at 324 k-points) on 16 vCPUs (AMD EPYC), summing to 29 min.", "BoltzTraP2, band interpolation and Boltzmann transport, 5 runs (24 atoms, 24 bands): from 4 s (45 irreducible k-points) to 22 s (1,620 irreducible k-points) on 4 vCPUs (AMD EPYC), summing to 47 s.", "Together these used 7.7 vCPU-hours."]}}